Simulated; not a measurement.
{"material": "amorphous Ge₂₁Sb₁₂Te₆₇", "family": "selector and phase-change alloys", "design": {"base": "Te", "second": "Ge", "second_percent": 21, "third": "Sb", "third_percent": 12, "fourth": null, "fourth_percent": 0}, "nominal_atomic_percent": {"Ge": 21.0, "Sb": 12.0, "Te": 67.0}, "method": "One cell of this glass, which learned potentials quenched from the melt and DFT then relaxed. One cell's values scatter about the glass's. The melts were cooled under a load, which was chosen to bring six trial glasses near their measured densities. So fast a quench leaves more disorder than a real glass has, and the composition may really crystallise or unmix. VASP then calculated the cells in r²SCAN+rVV10 at one k-point, without spin. A cell counts as relaxed if no force is over 0.15 eV/Å. A learned potential proposes how the ions follow a strain or a field, and directions in which it slides are pinned. That can leave one cell's modulus a fifth too high. The moduli are Voigt's averages, an upper bound. Neighbours are counted within 0.4 Å of the sum of their covalent radii but not across four-membered rings, and their means are over the atoms. The mean bond length averages each kind of bond's median. The formation energy is from the elements' crystals and molecules, whose runs had their own cutoff and k-meshes, with no correction. The electrons' responses are plain r²SCAN's. The spectrum is of independent electrons on a finer mesh, with the empty bands raised by HSE06's shift. Tauc's line is fitted where α is 100,000 to 400,000 per cm. The index is at 1550 nm, from that spectrum alone. The index leaves out the defects' absorption, below the Tauc gap or under 0.25 eV in r²SCAN. A nearly gapless cell's index can be a fifth from the others'.", "check_against_measurements": {"summary": "Against measurements on chalcogenide films and glasses, this method's mean error, and its root-mean-square error in a change, were: density 3% low and 4% (32 cases, and 1 with no value); Young's modulus 14% low and 20% (32 cases); index 7% high and 11% (18 cases); dielectric constant κ 4% high and 24% (8 cases, and 2 with no value); Tauc gap 22% low and 29% (27 cases). Over amorphous materials of all sorts, they were 1% high and 2% for 50 bond lengths, and 1% high and 13% for 53 coordination numbers. Between like materials the Tauc gap did no better than predicting no change. There were too few cases to judge dielectric constant κ. No formation energy or thermal conductivity was compared.", "properties": {"density": {"bar": "met", "least_change_taken_as_resolved": "10%"}, "Young's modulus": {"bar": "missed, with an error in a change of 20%, against a bar of 13% and 44% for predicting no change", "least_change_taken_as_resolved": "22%"}, "refractive index": {"bar": "missed, with an error in a change of 11%, against a bar of 3.5% and 22% for predicting no change", "least_change_taken_as_resolved": "13%"}, "mean bond length": {"bar": "missed, with an error in a change of 2.7% among films, against a bar of 2% and 22% for predicting no change", "least_change_taken_as_resolved": "4%"}, "mean coordination number": {"bar": "missed, with an error in a change of 13% (15% among films), against a bar of 10% and 69% for predicting no change", "least_change_taken_as_resolved": "17%"}}, "failed": {"Tauc gap, between like materials": "an error in a change of 29%, against a bar of 9% and 24% for predicting no change"}}, "atoms_in_the_cell": {"Ge": 21, "Sb": 12, "Te": 67}, "density_g_per_cm3": 5.544, "youngs_modulus_gpa": 23.706, "mean_coordination": 2.72, "mean_bond_length_angstrom": 2.748, "formation_energy_ev_per_atom": 0.049, "refractive_index": 4.63, "tauc_gap_ev": 0.686, "bulk_modulus_gpa": 17.16, "shear_modulus_gpa": 9.335, "hse06_gap_between_levels_at_gamma_ev": 0.658, "failures": ["It gave no response to a field. Its ε∞ was very uneven or far too large, as a level in the gap can make it, and is left out."], "structure_from_the_learned_potential": {"cubic_cell_side_angstrom": 14.987, "positions_angstrom": {"Ge": [[2.164, 3.689, 5.093], [5.77, 5.2, 12.071], [3.627, 11.954, 6.089], [13.356, 6.786, 12.274], [10.83, 13.004, 7.121], [4.223, 12.415, 10.568], [5.591, 5.05, 6.304], [7.439, 12.387, 12.782], [5.618, 2.507, 3.353], [1.592, 14.621, 0.795], [1.315, 2.362, 11.831], [8.788, 2.153, 1.814], [3.329, 12.941, 12.899], [1.444, 1.002, 8.468], [7.46, 12.733, 5.775], [6.348, 10.182, 3.234], [11.865, 13.56, 10.43], [2.221, 2.037, 1.124], [13.087, 13.339, 0.59], [2.273, 5.546, 13.469], [11.426, 4.076, 14.732]], "Sb": [[10.499, 6.287, 9.86], [0.269, 12.612, 8.818], [13.149, 4.133, 8.029], [8.381, 8.278, 12.624], [1.251, 9.275, 11.547], [10.03, 14.744, 13.605], [11.325, 5.891, 3.66], [13.352, 6.961, 1.796], [9.77, 10.821, 0.375], [5.435, 9.116, 13.627], [12.571, 9.643, 9.66], [8.944, 4.037, 5.31]], "Te": [[3.813, 9.403, 2.5], [6.265, 10.81, 11.041], [10.011, 11.74, 12.618], [8.83, 11.541, 3.897], [7.081, 0.322, 2.35], [7.994, 7.637, 9.924], [10.686, 13.275, 1.568], [1.418, 14.106, 6.561], [10.342, 3.788, 8.381], [4.751, 14.351, 14.561], [4.02, 5.358, 4.248], [3.201, 0.754, 10.476], [14.474, 14.632, 2.381], [0.945, 13.947, 13.306], [9.269, 2.588, 14.224], [2.83, 10.507, 13.842], [0.29, 7.503, 13.937], [4.13, 7.297, 11.816], [5.295, 13.671, 4.805], [1.25, 8.619, 5.337], [12.911, 2.639, 1.34], [14.318, 7.274, 9.858], [1.57, 4.822, 10.981], [10.33, 0.765, 10.898], [3.321, 13.07, 1.922], [14.076, 10.582, 7.316], [7.025, 11.692, 0.303], [10.54, 6.326, 0.627], [9.964, 8.343, 3.958], [6.742, 14.887, 12.279], [14.343, 1.656, 10.028], [1.816, 6.878, 7.346], [14.792, 4.595, 4.4], [7.699, 14.887, 9.651], [5.351, 9.559, 5.681], [14.163, 11.235, 11.589], [12.619, 4.243, 12.394], [12.829, 14.811, 13.404], [12.565, 9.651, 2.233], [4.84, 7.383, 0.911], [0.492, 3.253, 14.505], [12.853, 6.566, 6.209], [7.693, 5.81, 13.732], [7.609, 7.987, 2.267], [11.399, 8.503, 12.558], [4.751, 2.992, 13.054], [4.494, 6.067, 8.448], [11.408, 11.391, 5.223], [13.583, 2.408, 5.869], [2.429, 1.468, 3.751], [7.736, 6.472, 6.101], [2.654, 10.777, 9.234], [4.949, 14.13, 8.695], [2.606, 3.174, 7.602], [6.219, 4.054, 9.82], [7.126, 10.774, 7.471], [10.938, 1.801, 3.208], [9.0, 14.72, 6.401], [6.544, 2.591, 6.308], [12.746, 14.482, 7.994], [7.672, 4.364, 2.646], [14.191, 10.983, 0.281], [10.815, 7.961, 7.596], [1.131, 7.116, 2.993], [4.426, 3.445, 0.838], [1.782, 11.854, 4.094], [10.06, 11.758, 9.256]]}}, "structure_relaxed_by_dft": {"cubic_cell_side_angstrom": 15.118, "positions_angstrom": {"Ge": [[2.2, 3.74, 5.075], [5.85, 5.308, 12.107], [3.796, 11.966, 6.147], [13.457, 6.848, 12.442], [10.973, 13.134, 7.155], [4.222, 12.475, 10.604], [5.626, 5.023, 6.405], [7.396, 12.574, 12.905], [5.801, 2.319, 3.543], [1.58, 14.727, 0.732], [1.295, 2.464, 11.79], [8.996, 2.124, 1.859], [3.318, 12.936, 12.939], [1.344, 0.884, 8.477], [7.556, 12.86, 5.85], [6.431, 10.319, 3.204], [11.957, 13.625, 10.506], [2.261, 2.008, 0.998], [13.182, 13.404, 0.527], [2.336, 5.608, 13.435], [11.607, 4.146, 14.941]], "Sb": [[10.754, 6.445, 9.82], [0.247, 12.723, 8.732], [13.446, 4.15, 8.1], [8.731, 8.463, 12.687], [1.18, 9.403, 11.643], [10.11, 14.954, 13.691], [11.386, 6.008, 3.843], [13.275, 7.095, 1.912], [9.895, 11.019, 0.216], [5.286, 8.857, 13.925], [12.57, 9.801, 9.771], [8.985, 3.932, 5.428]], "Te": [[3.907, 9.581, 2.417], [6.204, 10.891, 11.276], [9.977, 12.014, 12.626], [8.949, 11.733, 3.919], [7.371, 0.246, 2.553], [8.275, 7.815, 10.033], [10.766, 13.438, 1.48], [1.36, 13.997, 6.346], [10.606, 3.914, 8.483], [4.736, 14.222, 14.717], [4.151, 5.344, 4.281], [3.15, 0.81, 10.532], [14.571, 14.74, 2.3], [0.963, 13.991, 13.373], [9.427, 2.703, 14.404], [2.82, 10.539, 13.949], [0.301, 7.537, 14.037], [4.07, 7.341, 11.804], [5.389, 13.817, 4.865], [1.564, 8.631, 5.642], [13.135, 2.583, 1.297], [14.286, 7.377, 10.02], [1.568, 4.914, 10.968], [10.396, 0.729, 10.934], [3.286, 13.196, 1.918], [14.091, 10.573, 7.451], [7.159, 11.982, 0.319], [10.569, 6.318, 0.754], [9.936, 8.532, 4.029], [6.744, 15.085, 12.411], [14.388, 1.794, 10.104], [1.964, 6.7, 7.531], [14.954, 4.787, 4.492], [7.744, 15.015, 9.82], [5.419, 9.621, 5.655], [14.246, 11.403, 11.623], [12.722, 4.345, 12.53], [12.912, 14.924, 13.492], [12.409, 9.795, 2.26], [4.264, 7.293, 0.945], [0.528, 3.209, 14.446], [13.031, 6.75, 6.231], [7.466, 6.234, 13.976], [7.734, 8.103, 2.348], [11.612, 8.651, 12.984], [4.693, 3.132, 13.102], [4.596, 6.164, 8.502], [11.558, 11.578, 5.18], [13.822, 2.444, 5.95], [2.264, 1.553, 3.63], [7.832, 6.366, 6.258], [2.652, 10.831, 9.305], [4.943, 14.236, 8.805], [2.728, 2.969, 7.511], [6.696, 4.184, 10.012], [7.149, 10.88, 7.503], [11.192, 1.962, 3.263], [9.079, 14.854, 6.583], [6.576, 2.515, 6.403], [12.898, 14.596, 8.083], [7.7, 4.237, 2.762], [14.21, 11.01, 0.324], [10.949, 8.124, 7.562], [1.004, 7.268, 3.274], [4.583, 3.189, 0.788], [1.752, 11.949, 4.295], [10.156, 11.87, 9.257]]}}, "run_times": ["melt and quench on a learned NEP in LAMMPS, and an anneal on PET-MAD-S 1.6, 6 runs (100 atoms): 925 to 1,227 s each on 4 vCPUs (AMD EPYC).", "r²SCAN+rVV10 relaxation in VASP, 6 runs (100 atoms): 559 to 1,757 s each on 16 vCPUs (AMD EPYC, Intel Xeon).", "r²SCAN response to a field in VASP, 3 runs (100 atoms): 3,051 to 9,759 s each on 16 vCPUs (AMD EPYC).", "r²SCAN+rVV10 force constants in VASP, 3 runs (100 atoms): 702 to 810 s each on 16 vCPUs (AMD EPYC).", "r²SCAN+rVV10 elastic constants in VASP, 6 runs (100 atoms): 951 to 1,652 s each on 16 vCPUs (AMD EPYC, Intel Xeon).", "HSE06 levels in VASP, 4 runs (100 atoms): 208 to 315 s each on 16 vCPUs (AMD EPYC, Intel Xeon).", "r²SCAN optical spectrum in VASP, 4 runs (100 atoms): 721 to 1,848 s each on 16 vCPUs (AMD EPYC).", "r²SCAN response to a field in VASP, with no result: 64 s on 16 vCPUs (Intel Xeon)."]}